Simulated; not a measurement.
{"formula": "Sr3CaTi4O12", "space_group": "C2", "property": "Seebeck coefficient against doping and temperature", "of": {"carriers": "electrons"}, "method": {"name": "Boltzmann equation at a constant relaxation time, on HSE06's bands with spin–orbit coupling, as our own script fitted them to its levels and r²SCAN's", "program": "The DFT code and BoltzTraP2 26.3.1", "known_error": "In our only tests with gaps over 1 eV in r²SCAN, on three oxides and TiCoSb, whose gaps reach 2.2 eV, it fell short of all 14 measured coefficients, typically by a third. Our checks add no k-points between the lines that a note describes, so a value can occasionally be off by several times what they show, above all where many bands cross near an edge, as in a supercell."}, "notes": ["Each mass is that of one parabolic band with as many electrons and the same conductivity or Seebeck coefficient.", "The values without an axis are for grains of all orientations side by side. In so low a symmetry the axes are the conductivity's principal ones, which are found anew at each doping and temperature.", "While one sign of carrier conducts, the coefficient depends on how the relaxation time changes with energy, and not on its length. The second set of values has scattering in proportion to the density of states, which in doped crystals missed measurements by more, nearly always falling short, and sometimes had the wrong sign.", "Doping only moves the Fermi level in the static crystal's bands, which is crude at 10²¹ per cm³. Phonon drag and polarons are left out, and whether the crystal can be so doped or so heated isn't calculated.", "The remaining notes are on the crystal's structure and ground state.", "The gap in r²SCAN is typically 20 to 30% too narrow, by our tests."], "caution": "Some of these results are doubtful; see the notes after them.", "values": {"net_doping_per_cm3": [1e+18, 1e+19, 1e+20, 1e+21], "seebeck_coefficient_microvolt_per_K": {"300 K": [-589, -393, -215, -88], "600 K": [-709, -511, -317, -142], "900 K": [-761, -563, -366, -177]}, "seebeck_coefficient_with_scattering_by_density_of_states_microvolt_per_K": {"300 K": [-486, -293, -129, -53], "600 K": [-618, -421, -234, -101], "900 K": [-694, -496, -303, -139]}, "seebeck_coefficient_by_axis_microvolt_per_K": {"best conducting": {"300 K": [-573, -377, -198, -79], "600 K": [-691, -493, -300, -131], "900 K": [-746, -548, -351, -166]}, "second": {"300 K": [-608, -412, -232, -93], "600 K": [-724, -526, -330, -149], "900 K": [-774, -576, -378, -186]}, "third": {"300 K": [-606, -410, -231, -95], "600 K": [-725, -527, -332, -151], "900 K": [-771, -572, -375, -182]}}, "conductivity_over_relaxation_time_1e18_per_ohm_m_s": {"300 K": [0.034, 0.34, 3.4, 34], "600 K": [0.033, 0.33, 3.3, 33], "900 K": [0.032, 0.32, 3.2, 31]}, "conductivity_over_relaxation_time_by_axis_1e18_per_ohm_m_s": {"best conducting": {"300 K": [0.054, 0.53, 5.1, 42], "600 K": [0.046, 0.45, 4.5, 40], "900 K": [0.04, 0.4, 4.0, 37]}, "second": {"300 K": [0.024, 0.24, 2.6, 29], "600 K": [0.027, 0.27, 2.8, 29], "900 K": [0.028, 0.28, 2.8, 28]}, "third": {"300 K": [0.024, 0.24, 2.5, 29], "600 K": [0.027, 0.27, 2.8, 29], "900 K": [0.028, 0.28, 2.8, 28]}}, "fermi_level_above_the_conduction_band_bottom_eV": {"300 K": [-0.1, -0.04, 0.03, 0.16], "600 K": [-0.27, -0.15, -0.03, 0.14], "900 K": [-0.47, -0.29, -0.11, 0.11]}, "conductivity_mass_in_electron_masses": {"300 K": [0.83, 0.83, 0.83, 0.84], "600 K": [0.84, 0.84, 0.85, 0.87], "900 K": [0.88, 0.88, 0.88, 0.91]}, "seebeck_mass_in_electron_masses": {"300 K": [2.1, 2.1, 2.3, 3.1], "600 K": [2.7, 2.7, 2.7, 2.8], "900 K": [2.7, 2.7, 2.7, 2.6]}, "highest_power_factor_over_relaxation_time_1e10_W_per_m_K2_s": {"300 K": 26, "600 K": 66, "900 K": 97}, "doping_at_that_power_factor_per_cm3": {"300 K": 8e+20, "600 K": 1e+21, "900 K": 1e+21}, "seebeck_coefficient_at_that_power_factor_microvolt_per_K": {"300 K": -97, "600 K": -145, "900 K": -177}, "with_a_coefficient_of_at_least_100_microvolt_per_K": {"highest_power_factor_over_relaxation_time_1e10_W_per_m_K2_s": {"300 K": 26}, "doping_at_that_power_factor_per_cm3": {"300 K": 8e+20}, "seebeck_coefficient_at_that_power_factor_microvolt_per_K": {"300 K": -101}}, "gap_of_these_bands_eV": 3.61}, "structure": {"cell": {"a": 9.505, "b": 5.522, "c": 9.495, "beta": 109.28}, "sites": [["Sr", "2a", 0, 0, 0], ["Sr", "4c", 0.2499, 1.0025, 0.7498], ["Ca", "2b", 0, 0.4925, 0.5], ["Ti", "4c", 0.1251, 0.4971, 0.873], ["Ti", "4c", 0.1259, 0.9956, 0.3763], ["O", "2a", 0, 0.4681, 0], ["O", "2b", 0, 0.9411, 0.5], ["O", "4c", 0.0133, 0.2571, 0.7363], ["O", "4c", 0.0134, 0.7553, 0.2415], ["O", "4c", 0.2271, 0.2718, 0.5088], ["O", "4c", 0.2398, 0.761, 0.0085], ["O", "4c", 0.25, 0.5491, 0.7489]], "relaxed_in": "r²SCAN", "starting_structure": "a calculated one from the Materials Project"}, "ground_state": {"method": "r²SCAN", "program": "dft", "energy_above_hull_meV_per_atom": 10, "magnetic_order": "none"}, "notes_on_the_results": {"notes": ["The bands are r²SCAN's, corrected by a fit to HSE06's own levels at 38 k-points. Near the edges the fit misses a point that is left out of it by about 3 meV, on average.", "The bands have a gap of 3.61 eV, against a gap of 2.52 eV in r²SCAN with spin–orbit coupling.", "Within 0.3 eV of their bottom, the conduction bands have minima at Γ (one valley), at Γ (one valley, 0.04 eV higher) and at Γ (one valley, 0.09 eV higher).", "The sums count the calculated bands' states within 1.2 eV of the band edges, with BoltzTraP2's limit on the Fermi function's argument (fd._FD_XMAX) set to 60. For the second set, our script finds the mean squared velocity at each energy in bins of 0.005 meV, on up to eight randomly shifted k-meshes.", "BoltzTraP2 interpolated the bands from 1,143 k-points that symmetry leaves distinct, and misses further points near the edges by about 1 meV. The crystal's lattice planes lie up to 9.0 Å apart, so each k-point near a band edge was put on a line of 12 across the zone, at right angles to those planes. As a check, the sums were repeated with lines of half as many, and with a Fourier series that is smoother from one line to the next, each time with other random shifts. That changes the given tables of Seebeck coefficients and conductivities by 3% or less, with a coefficient's size taken as at least 86 μV/K and at most 500.", "The highest power factor is sought among the dopings of 10¹⁷ to 10²¹ per cm³ that give the coefficient the carriers' own sign, and leave the Fermi level within 0.5 eV of the gap. At 900 K it is still rising at one of those limits. At 300 K its coefficient is under 100 μV/K in size, so the carriers' own conduction of heat would leave a poor thermoelectric."]}, "run_times": {"this_property": ["r²SCAN+SOC single point with band energies, 9 runs (20 atoms, 48 k-points): from 15 s (bands at 8 k-points) to 2.0 min (bands at 72 k-points) on 16 vCPUs, summing to 9.8 min.", "Gaussian-process model of a hybrid's correction to the bands, 3 runs: 3 to 4 s each on 4 vCPUs (AMD EPYC), summing to 10 s.", "HSE06+SOC single point with band energies, 3 runs (20 atoms, 18 k-points, light settings): from 3.8 min to 6.6 min (both of those: bands at 9 k-points) on 16 vCPUs (Intel Xeon), summing to 16 min.", "r²SCAN+SOC single point with band energies, 9 runs (20 atoms, 48 k-points, bands at 84 k-points): 63 s to 2.6 min each on 16 vCPUs (Intel Xeon), summing to 16 min.", "BoltzTraP2, band interpolation and Boltzmann transport, 3 runs (20 atoms, 40 bands): from 38 s to 97 s (both of those: 1,143 irreducible k-points) on 4 vCPUs (AMD EPYC), summing to 3.0 min.", "BoltzTraP2, band interpolation and search for valleys (20 atoms, 40 bands, 393 irreducible k-points): 11 s on 4 vCPUs (AMD EPYC).", "Together these used 11 vCPU-hours."]}}